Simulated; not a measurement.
{"material": "In(101) on Co-ended CoSi(111) (FeSi structure)", "family": "metal films on silicides and a germanide", "design": {"metal": "In(101)", "substrate": "CoSi(111):Co"}, "interface": "In(101) on Co-ended CoSi(111) (FeSi structure)", "metal_structure": "body-centred tetragonal", "model": "A clean film on a clean face, at 0 K. It is strained to a common cell with at least six of its atoms to a layer, and never to a smaller one or a multiple of that, even where the two lattices match, so it usually meets the face at many different sites. The work of adhesion is the work to part them, or twice the metal's surface energy if that is less. The contact angle follows from it by the Young–Dupré equation.", "method": "r²SCAN+rVV10 with PAW at 450 eV, in the DFT code. The learned potential PET-MAD searched for the face's reconstruction and the film's placing, and DFT relaxed the lowest that it found, with the ceramic's lower half held and the film's outer layers rigid. There is no dipole correction. Each material's crystal and surface energy, and an insulator's band edges, were calculated once beforehand, and aren't among this design's timed runs.", "check_against_measurements": {"summary": "No measurement of wetting was found for these crystals, so the values are unchecked. On insulating oxides and halides, the same method's changes were 0.73 J/m² off, against 0.84 for predicting none.", "properties": {}}, "warnings": ["This face's ending names its highest atoms, or an ionic crystal's highest cation, which needn't make up its whole outer plane."], "caution": "Some of these results are doubtful; see the notes after them.", "work_of_adhesion_J_per_m2": 1.03, "work_to_part_J_per_m2": 1.9, "work_to_part_before_sides_relax_J_per_m2": 2.15, "work_to_part_by_PET_MAD_J_per_m2": 1.56, "given_back_as_sides_relax_J_per_m2": {"film": 0.17, "ceramic": 0.08}, "contact_angle_degrees": 0, "metal_surface_energy_J_per_m2": 0.52, "ceramic_surface_energy_mean_of_both_faces_J_per_m2": 2.83, "first_layer_above_highest_ceramic_atom_angstrom": 1.6, "first_layer_to_nearest_ceramic_atom": {"In–Co": {"least_angstrom": 2.58, "mean_angstrom": 2.65, "film_atoms": 13, "film_atoms_near_the_least": 13, "near_means_within_angstrom": 0.35}, "In–Si": {"least_angstrom": 2.8, "mean_angstrom": 2.94, "film_atoms": 13, "film_atoms_near_the_least": 12, "near_means_within_angstrom": 0.35}}, "in_the_top_angstrom_of_a_cell_of_the_bare_face": "1 Co and 3 Si", "area_angstrom2": 132.7, "film_principal_strains": [0.0633, 0.0103], "angle_as_laid_between_film_shortest_in_plane_bond_and_face_shortest_repeat_degrees": 13.9, "k_mesh": [3, 3, 1], "crystals": ["CoSi is indexed in P213, with a = 4.376 Å, as DFT relaxed it. It started from the Crystallography Open Database's entry 1010036, which PET-MAD relaxed first."], "structure_relaxed_by_PET_MAD": {"cell_angstrom": [[12.376, 0.0, 0.0], [-6.188, 10.718, 0.0], [0.0, 0.0, 30.416]], "elements": ["Co", "Co", "Co", "Co", "Si", "Si", "Si", "Si", "Si", "Si", "Si", "Si", "Si", "Si", "Si", "Si", "Co", "Co", "Co", "Co", "Co", "Co", "Co", "Co", "Co", "Co", "Co", "Co", "Si", "Si", "Si", "Si", "Co", "Co", "Co", "Co", "Si", "Si", "Si", "Si", "Si", "Si", "Si", "Si", "Si", "Si", "Si", "Si", "Co", "Co", "Co", "Co", "Co", "Co", "Co", "Co", "Co", "Co", "Co", "Co", "Si", "Si", "Si", "Si", "Co", "Co", "Co", "Co", "Si", "Si", "Si", "Si", "Si", "Si", "Si", "Si", "Si", "Si", "Si", "Si", "Co", "Co", "Co", "Co", "Co", "Co", "Co", "Co", "Co", "Co", "Co", "Co", "Si", "Si", "Si", "Si", "Co", "Co", "Co", "Co", "Si", "Si", "Si", "Si", "Si", "Si", "Si", "Si", "Si", "Si", "Si", "Si", "Co", "Co", "Co", "Co", "Co", "Co", "Co", "Co", "Co", "Co", "Co", "Co", "Si", "Si", "Si", "Si", "In", "In", "In", "In", "In", "In", "In", "In", "In", "In", "In", "In", "In", "In", "In", "In", "In", "In", "In", "In", "In", "In", "In", "In", "In", "In", "In", "In", "In", "In", "In", "In", "In", "In", "In", "In", "In", "In", "In", "In", "In", "In", "In", "In", "In", "In", "In", "In", "In", "In", "In", "In"], "positions_angstrom": [[0.017, 7.132, 15.268], [3.101, 1.807, 15.255], [6.166, 7.144, 15.264], [9.282, 1.792, 15.256], [-2.44, 10.463, 14.563], [0.607, 5.065, 14.552], [3.732, 10.445, 14.602], [6.793, 5.07, 14.646], [-2.086, 7.596, 14.564], [0.989, 2.292, 14.613], [4.082, 7.661, 14.555], [7.169, 2.269, 14.605], [-4.741, 8.724, 14.578], [-1.621, 3.383, 14.622], [1.498, 8.712, 14.622], [4.604, 3.346, 14.564], [-0.673, 9.286, 13.856], [2.414, 3.943, 13.831], [5.505, 9.306, 13.838], [8.583, 3.945, 13.874], [2.211, 6.659, 13.83], [5.307, 1.296, 13.826], [8.382, 6.66, 13.861], [11.493, 1.318, 13.862], [-1.527, 5.476, 13.828], [1.578, 0.124, 13.859], [4.665, 5.467, 13.843], [7.767, 0.106, 13.87], [0.008, 7.149, 13.022], [3.089, 1.792, 13.018], [6.188, 7.136, 13.022], [9.284, 1.792, 13.027], [-3.092, 8.928, 12.784], [-0.003, 3.575, 12.762], [3.1, 8.935, 12.764], [6.188, 3.565, 12.76], [-2.517, 6.802, 12.1], [0.582, 1.445, 12.113], [3.679, 6.809, 12.084], [6.778, 1.442, 12.1], [-5.223, 9.494, 12.104], [-2.137, 4.129, 12.103], [0.963, 9.491, 12.115], [4.06, 4.127, 12.085], [-1.54, 10.492, 12.099], [1.546, 5.138, 12.082], [4.646, 10.505, 12.103], [7.737, 5.139, 12.122], [-0.654, 5.736, 11.306], [2.439, 0.373, 11.311], [5.536, 5.732, 11.31], [8.63, 0.376, 11.315], [-0.894, 8.418, 11.31], [2.196, 3.057, 11.305], [5.297, 8.419, 11.31], [8.388, 3.059, 11.314], [1.551, 7.287, 11.307], [4.643, 1.921, 11.306], [7.738, 7.281, 11.313], [10.831, 1.926, 11.313], [-3.093, 8.933, 10.484], [-0.003, 3.573, 10.477], [3.096, 8.937, 10.478], [6.192, 3.572, 10.477], [0.0, 0.0, 10.261], [-3.094, 5.359, 10.261], [6.188, 0.0, 10.261], [3.094, 5.359, 10.261], [0.584, 8.613, 9.543], [3.678, 3.254, 9.543], [6.772, 8.613, 9.543], [9.866, 3.254, 9.543], [0.979, 5.906, 9.544], [4.073, 0.547, 9.544], [7.167, 5.906, 9.544], [10.262, 0.547, 9.544], [-1.563, 6.917, 9.543], [1.531, 1.558, 9.543], [4.626, 6.917, 9.543], [7.72, 1.558, 9.543], [-3.764, 7.546, 8.772], [-0.67, 2.187, 8.772], [2.424, 7.546, 8.772], [5.518, 2.187, 8.772], [-3.959, 10.205, 8.772], [-0.865, 4.846, 8.772], [2.23, 10.205, 8.772], [5.324, 4.846, 8.772], [-1.558, 9.044, 8.772], [1.536, 3.684, 8.772], [4.63, 9.044, 8.772], [7.724, 3.684, 8.772], [-6.188, 10.718, 8.02], [-3.094, 5.359, 8.02], [0.0, 10.718, 8.02], [3.095, 5.359, 8.02], [0.0, 7.145, 7.8], [3.094, 1.786, 7.8], [6.189, 7.145, 7.8], [9.283, 1.786, 7.8], [-2.543, 10.386, 6.868], [0.551, 5.026, 6.868], [3.645, 10.386, 6.868], [6.739, 5.026, 6.868], [-2.11, 7.728, 6.869], [0.984, 2.369, 6.869], [4.078, 7.728, 6.869], [7.172, 2.369, 6.869], [-4.628, 8.682, 6.868], [-1.534, 3.323, 6.868], [1.56, 8.682, 6.868], [4.654, 3.323, 6.868], [-0.607, 9.322, 6.369], [2.487, 3.963, 6.369], [5.581, 9.322, 6.369], [8.675, 3.963, 6.369], [2.189, 6.583, 6.369], [5.283, 1.224, 6.369], [8.377, 6.583, 6.369], [11.471, 1.224, 6.369], [-1.581, 5.532, 6.368], [1.513, 0.172, 6.368], [4.607, 5.532, 6.368], [7.701, 0.172, 6.368], [0.001, 7.145, 5.5], [3.095, 1.786, 5.5], [6.189, 7.145, 5.5], [9.283, 1.786, 5.5], [1.897, 2.938, 17.321], [5.193, 1.532, 16.769], [3.095, 5.347, 16.047], [-1.144, 9.05, 16.775], [-4.18, 10.566, 16.761], [8.448, 3.754, 16.803], [5.613, 5.926, 17.504], [1.598, 7.581, 17.358], [1.757, 10.857, 16.783], [-1.074, 5.342, 16.857], [-3.912, 7.029, 16.746], [5.376, 9.165, 16.725], [11.347, 1.549, 16.838], [-0.14, 2.636, 19.62], [3.429, 3.736, 19.716], [0.713, 5.85, 19.712], [-1.548, 8.526, 19.683], [-3.983, 10.893, 19.71], [6.765, 4.082, 19.501], [3.854, 7.059, 19.67], [1.732, 9.626, 19.641], [5.425, 1.126, 19.712], [9.894, 5.192, 19.592], [7.582, 7.606, 19.672], [5.12, 10.024, 19.618], [9.098, 1.88, 19.513], [0.279, 0.854, 22.217], [3.611, 1.679, 22.217], [1.231, 4.152, 22.217], [-1.149, 6.626, 22.217], [-3.529, 9.099, 22.217], [6.943, 2.503, 22.217], [4.563, 4.977, 22.217], [2.183, 7.45, 22.217], [-0.197, 9.924, 22.217], [10.275, 3.328, 22.217], [7.895, 5.801, 22.217], [5.515, 8.275, 22.217], [3.135, 10.748, 22.217], [1.661, 2.415, 24.916], [4.993, 3.24, 24.916], [2.613, 5.713, 24.916], [0.233, 8.187, 24.916], [-2.147, 10.66, 24.916], [8.325, 4.064, 24.916], [5.945, 6.538, 24.916], [3.565, 9.011, 24.916], [7.373, 0.766, 24.916], [-0.719, 4.889, 24.916], [-3.099, 7.362, 24.916], [6.897, 9.836, 24.916], [10.705, 1.591, 24.916]]}, "structure_relaxed_by_DFT": {"cell_angstrom": [[12.376, 0.0, 0.0], [-6.188, 10.718, 0.0], [0.0, 0.0, 30.416]], "elements": ["Co", "Co", "Co", "Co", "Si", "Si", "Si", "Si", "Si", "Si", "Si", "Si", "Si", "Si", "Si", "Si", "Co", "Co", "Co", "Co", "Co", "Co", "Co", "Co", "Co", "Co", "Co", "Co", "Si", "Si", "Si", "Si", "Co", "Co", "Co", "Co", "Si", "Si", "Si", "Si", "Si", "Si", "Si", "Si", "Si", "Si", "Si", "Si", "Co", "Co", "Co", "Co", "Co", "Co", "Co", "Co", "Co", "Co", "Co", "Co", "Si", "Si", "Si", "Si", "Co", "Co", "Co", "Co", "Si", "Si", "Si", "Si", "Si", "Si", "Si", "Si", "Si", "Si", "Si", "Si", "Co", "Co", "Co", "Co", "Co", "Co", "Co", "Co", "Co", "Co", "Co", "Co", "Si", "Si", "Si", "Si", "Co", "Co", "Co", "Co", "Si", "Si", "Si", "Si", "Si", "Si", "Si", "Si", "Si", "Si", "Si", "Si", "Co", "Co", "Co", "Co", "Co", "Co", "Co", "Co", "Co", "Co", "Co", "Co", "Si", "Si", "Si", "Si", "In", "In", "In", "In", "In", "In", "In", "In", "In", "In", "In", "In", "In", "In", "In", "In", "In", "In", "In", "In", "In", "In", "In", "In", "In", "In", "In", "In", "In", "In", "In", "In", "In", "In", "In", "In", "In", "In", "In", "In", "In", "In", "In", "In", "In", "In", "In", "In", "In", "In", "In", "In"], "positions_angstrom": [[-0.008, 7.126, 15.259], [3.099, 1.8, 15.246], [6.156, 7.163, 15.259], [9.269, 1.799, 15.264], [-2.443, 10.469, 14.548], [0.591, 5.082, 14.526], [3.727, 10.464, 14.593], [6.788, 5.094, 14.638], [-2.092, 7.582, 14.546], [0.998, 2.276, 14.598], [4.094, 7.668, 14.527], [7.17, 2.261, 14.594], [-4.768, 8.734, 14.555], [-1.653, 3.385, 14.599], [1.464, 8.711, 14.616], [4.588, 3.331, 14.541], [-0.682, 9.275, 13.842], [2.406, 3.943, 13.839], [5.498, 9.309, 13.822], [8.571, 3.941, 13.868], [2.204, 6.661, 13.848], [5.294, 1.294, 13.812], [8.36, 6.666, 13.85], [11.477, 1.332, 13.859], [-1.532, 5.483, 13.805], [1.583, 0.136, 13.836], [4.66, 5.47, 13.85], [7.767, 0.114, 13.863], [0.004, 7.148, 13.005], [3.088, 1.792, 13.0], [6.18, 7.14, 13.007], [9.275, 1.792, 13.02], [-3.099, 8.929, 12.782], [-0.009, 3.576, 12.762], [3.092, 8.938, 12.763], [6.184, 3.567, 12.758], [-2.528, 6.802, 12.08], [0.573, 1.444, 12.098], [3.669, 6.807, 12.076], [6.772, 1.442, 12.084], [-5.229, 9.501, 12.081], [-2.143, 4.132, 12.082], [0.957, 9.497, 12.102], [4.055, 4.134, 12.076], [-1.54, 10.49, 12.078], [1.55, 5.138, 12.072], [4.642, 10.509, 12.086], [7.735, 5.14, 12.105], [-0.649, 5.73, 11.301], [2.445, 0.369, 11.302], [5.537, 5.73, 11.309], [8.633, 0.372, 11.311], [-0.905, 8.413, 11.303], [2.188, 3.056, 11.304], [5.282, 8.417, 11.306], [8.376, 3.056, 11.312], [1.55, 7.295, 11.307], [4.643, 1.933, 11.301], [7.733, 7.293, 11.306], [10.828, 1.937, 11.31], [-3.096, 8.931, 10.489], [-0.003, 3.571, 10.483], [3.092, 8.935, 10.484], [6.189, 3.572, 10.483], [0.0, 0.0, 10.261], [-3.094, 5.359, 10.261], [6.188, 0.0, 10.261], [3.094, 5.359, 10.261], [0.584, 8.613, 9.543], [3.678, 3.254, 9.543], [6.772, 8.613, 9.543], [9.866, 3.254, 9.543], [0.979, 5.906, 9.544], [4.073, 0.547, 9.544], [7.167, 5.906, 9.544], [10.262, 0.547, 9.544], [-1.563, 6.917, 9.543], [1.531, 1.558, 9.543], [4.626, 6.917, 9.543], [7.72, 1.558, 9.543], [-3.764, 7.546, 8.772], [-0.67, 2.187, 8.772], [2.424, 7.546, 8.772], [5.518, 2.187, 8.772], [-3.959, 10.205, 8.772], [-0.865, 4.846, 8.772], [2.23, 10.205, 8.772], [5.324, 4.846, 8.772], [-1.558, 9.044, 8.772], [1.536, 3.684, 8.772], [4.63, 9.044, 8.772], [7.724, 3.684, 8.772], [-6.188, 10.718, 8.02], [-3.094, 5.359, 8.02], [0.0, 10.718, 8.02], [3.095, 5.359, 8.02], [0.0, 7.145, 7.8], [3.094, 1.786, 7.8], [6.189, 7.145, 7.8], [9.283, 1.786, 7.8], [-2.543, 10.386, 6.868], [0.551, 5.026, 6.868], [3.645, 10.386, 6.868], [6.739, 5.026, 6.868], [-2.11, 7.728, 6.869], [0.984, 2.369, 6.869], [4.078, 7.728, 6.869], [7.172, 2.369, 6.869], [-4.628, 8.682, 6.868], [-1.534, 3.323, 6.868], [1.56, 8.682, 6.868], [4.654, 3.323, 6.868], [-0.607, 9.322, 6.369], [2.487, 3.963, 6.369], [5.581, 9.322, 6.369], [8.675, 3.963, 6.369], [2.189, 6.583, 6.369], [5.283, 1.224, 6.369], [8.377, 6.583, 6.369], [11.471, 1.224, 6.369], [-1.581, 5.532, 6.368], [1.513, 0.172, 6.368], [4.607, 5.532, 6.368], [7.701, 0.172, 6.368], [0.001, 7.145, 5.5], [3.095, 1.786, 5.5], [6.189, 7.145, 5.5], [9.283, 1.786, 5.5], [1.883, 2.928, 17.323], [5.164, 1.47, 16.75], [3.115, 5.341, 16.057], [-1.17, 9.018, 16.771], [-4.195, 10.571, 16.756], [8.512, 3.83, 16.761], [5.641, 5.969, 17.539], [1.575, 7.566, 17.347], [1.698, 10.86, 16.757], [-1.032, 5.338, 16.88], [-3.915, 7.042, 16.732], [5.383, 9.175, 16.728], [11.375, 1.521, 16.788], [-0.178, 2.586, 19.605], [3.421, 3.842, 19.667], [0.698, 5.82, 19.688], [-1.515, 8.582, 19.67], [-3.989, 10.898, 19.695], [6.838, 4.053, 19.466], [3.778, 7.075, 19.618], [1.698, 9.669, 19.611], [5.348, 1.224, 19.707], [9.907, 5.22, 19.611], [7.61, 7.643, 19.646], [5.109, 9.951, 19.626], [9.145, 1.824, 19.408], [0.301, 0.84, 22.207], [3.633, 1.665, 22.207], [1.253, 4.138, 22.207], [-1.127, 6.612, 22.207], [-3.507, 9.085, 22.207], [6.965, 2.489, 22.207], [4.585, 4.963, 22.207], [2.205, 7.436, 22.207], [-0.175, 9.91, 22.207], [10.297, 3.314, 22.207], [7.917, 5.787, 22.207], [5.537, 8.261, 22.207], [3.157, 10.734, 22.207], [1.683, 2.402, 24.906], [5.015, 3.226, 24.906], [2.635, 5.699, 24.906], [0.255, 8.173, 24.906], [-2.125, 10.646, 24.906], [8.347, 4.05, 24.906], [5.967, 6.524, 24.906], [3.587, 8.997, 24.906], [7.395, 0.753, 24.906], [-0.697, 4.875, 24.906], [-3.077, 7.348, 24.906], [6.919, 9.822, 24.906], [10.727, 1.577, 24.906]]}, "work_of_adhesion_is_capped": "The calculated work to part is larger than the metal's own work of cohesion, so the work of adhesion is the latter. The work to part is the interface's, and a margin of under about 0.1 J/m² doesn't settle which would break first.", "notes_on_the_results": {"known_limit": "The work to part is the strained film's, while the metal's surface energy is the unstrained one. The contact angle, the cap on the work of adhesion and any interface energy therefore mix the two, and may be biased where the strain changes the film's area by over 5%, as it does in this cell. The size of that bias wasn't calculated. ", "warnings": ["The first layer's atoms have moved sideways against one another by 1.2 Å in rms, so that layer has turned or rearranged under the rest of the film, and the results are for that structure. In PET-MAD this placing takes 1.56 J/m² to part, against a median of 1.55 for all 16."]}, "run_times": ["search of a film's placings with PET-MAD (180 atoms): 215 s on 16 vCPUs (AMD EPYC).", "r²SCAN+rVV10 relaxation of a slab (180 atoms): 493 s on 60 vCPUs (Intel Xeon).", "r²SCAN+rVV10 relaxation of a slab, 4 runs (52 to 128 atoms): 74 to 2,746 s each on 16 vCPUs (AMD EPYC, Intel Xeon)."]}